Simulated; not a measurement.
{"formula": "Y4Bi2TeSe", "space_group": "P2/m", "property": "electric field gradients and quadrupole couplings", "method": {"name": "r²SCAN+rVV10", "program": "dft", "known_error": "In our tests on 74 crystals, 83 quadrupole couplings of various elements lay typically 10% from the measured ones, and within 25% four times in five, though small ones can be far off."}, "notes": ["The gradients are for atoms at rest. Vzz is the tensor's principal value of largest size. A coupling is the size of eQVzz/h, for the isotope's tabulated quadrupole moment Q (Stone, IAEA, INDC(NDS)-0833, 2021, and for Bi arXiv:2503.19488). A site's number counts its element's sites in the structure's order. The gradients are calculated with harder PAW data than usual, which can change the gradients at elements other than Bi by about a tenth.", "Spin–orbit coupling is left out, which can move the gradients at and beside Bi and Te. In our tests it moved some heavy elements' by next to nothing, and Bi's in Bi₂Se₃ by over half."], "caution": "Some of these results are doubtful; see the notes after them.", "values": {"sites": {"Y1": {"Vzz_1e21_V_per_m2": 1.05, "asymmetry": 0.35}, "Y2": {"Vzz_1e21_V_per_m2": -1.21, "asymmetry": 0.02}, "Bi1": {"Vzz_1e21_V_per_m2": 3.63, "asymmetry": 0.01, "Vzz_axis": "at 51° to its shortest bond (to Y)", "isotope": "209Bi", "quadrupole_coupling_size_MHz": 37.0, "highest_NQR_line_MHz": 6.17}, "Bi2": {"Vzz_1e21_V_per_m2": 4.23, "asymmetry": 0.26, "Vzz_axis": "at 53° to its shortest bond (to Y)", "isotope": "209Bi", "quadrupole_coupling_size_MHz": 43.1, "highest_NQR_line_MHz": 7.15}, "Te": {"Vzz_1e21_V_per_m2": -4.85, "asymmetry": 0.41}, "Se": {"Vzz_1e21_V_per_m2": -2.58, "asymmetry": 0.55}}}, "structure": {"cell": {"a": 7.47, "b": 4.333, "c": 7.519, "beta": 109.47}, "sites": [["Y", "2m", 0.2549, 0, 0.7429], ["Y", "2n", 0.2613, 0.5, 0.2628], ["Bi", "1a", 0, 0, 0], ["Bi", "1f", 0, 0.5, 0.5], ["Te", "1e", 0.5, 0.5, 0], ["Se", "1g", 0.5, 0, 0.5]], "relaxed_in": "r²SCAN+rVV10", "starting_structure": "a calculated one from the Alexandria database"}, "ground_state": {"method": "r²SCAN+rVV10", "program": "dft", "energy_above_hull_meV_per_atom": 46, "magnetic_order": "none"}, "notes_on_the_results": {"notes": ["At Bi2, a coarser mesh of k-points changes the gradient by 6%.", "By Löwdin's projections, Bi1's p orbital along the axis of Vzz holds 1.34 electrons, and the two across it 1.32 each on average; Bi2's p orbital along the axis of Vzz holds 1.32 electrons, and the two across it 1.32 each on average. These counts move charge from anions to cations, so they compare only between sites with like neighbours, and to about 0.03 electron. In our tests an imbalance of under 0.2 electron followed the gradient poorly.", "At Y1, Y2, Te and Se, a coarser mesh of k-points may change the gradient by up to a quarter, or by 0.04 × 10²¹ V/m² where it is small."]}, "run_times": {"this_property": ["r²SCAN+rVV10 single point with electric field gradients, 2 runs (8 atoms, 800 eV cutoff): 56 s (864 k-points) and 1.8 min (1,760 k-points) on 16 vCPUs (AMD EPYC).", "r²SCAN+rVV10 single point (8 atoms, 384 k-points): 12 s on 16 vCPUs (Intel Xeon).", "Together these used 47 vCPU-minutes."]}}